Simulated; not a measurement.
{"formula": "Na2SrF4", "space_group": "I4_1/amd", "property": "refractive index and optical absorption", "method": {"name": "r²SCAN by independent particles, moved to HSE06's gap, without excitons, local fields, phonons or spin–orbit coupling", "program": "dft", "known_error": "In our tests on 54 crystals with direct gaps over 1.2 eV, it missed the refractive index measured below the gap by 3% on average, while Abbe numbers were about a quarter too high, and absorption near the edge was often only half the measured."}, "notes": ["The onsets rest on HSE06's gap, which is too narrow in such halides, and leave out excitons, which lower a real edge and so take back part of that error. In our tests on five, that gap lay from 1.5 eV under the measured edge of absorption to 0.3 above it.", "The remaining notes are on the crystal's structure and ground state.", "The gap of a halide in r²SCAN is typically 25 to 35% too narrow, by our tests."], "values": {"refractive_index_at_long_wavelengths": 1.39, "electronic_permittivity": 1.94, "refractive_index_at_589_nm": 1.4, "birefringence_at_long_wavelengths": 0.004, "birefringence_at_589_nm": 0.004, "abbe_number": 100, "onset_of_direct_absorption_at_1_per_μm_eV": 8.43, "onset_above_band_gap_eV": 0.03, "onset_of_direct_absorption_at_10_per_μm_eV": 9.32, "direct_absorption_at_589_nm_per_μm": 0, "efficiency_of_an_ideal_solar_cell_0.5_μm_thick_by_direct_absorption_percent": 0.0}, "structure": {"origin_choice": 2, "cell": {"a": 7.427, "c": 7.177}, "sites": [["Na", "8c", 0, 0, 0], ["Sr", "4b", 0, 0.25, 0.375], ["F", "16h", 0, 0.0687, 0.6914]], "relaxed_in": "r²SCAN", "starting_structure": "a calculated one from the Alexandria database"}, "ground_state": {"method": "r²SCAN", "program": "dft", "energy_above_hull_meV_per_atom": 53, "magnetic_order": "none"}, "notes_on_the_results": {"notes": ["Every transition is moved up by 1.36 eV, which makes the least direct gap 8.40 eV, as in HSE06. That is also its band gap.", "The transition across r²SCAN's least direct gap, at Γ, is allowed: its Kane energy 2|p|²/m is 2.40 eV, as a mean over polarisations (3.6 across c and 0.00 along c). That is summed over the 2 transitions within about 0.03 eV of the lowest.", "Some polarisation reaches 1 per μm at 8.41 eV, and at 8.63 eV all of them do, a spread of 0.21 eV. By axis, it is first reached at 8.41 eV across c and 8.63 eV along c.", "Up to 15 eV, the mean ε₂, smoothed by 0.1 eV, has peaks of 1.7 at 12.0 eV and 2.3 at 13.0 eV."]}, "run_times": {"this_property": ["HSE06 single point with band energies (14 atoms, 3×3×3 k-mesh, bands at 4 k-points): 12 s on 16 vCPUs (Intel Xeon).", "r²SCAN single point with independent-particle optics (14 atoms, 5×5×5 k-mesh, 115 bands, k·p interpolation between the k-points): 86 s on 4 vCPUs (Intel Xeon).", "r²SCAN single point with independent-particle optics (14 atoms, 5×5×5 k-mesh, 1 k-point for the optics, 42 empty bands): 17 s on 4 vCPUs (Intel Xeon).", "Together these used 10 vCPU-minutes."]}}